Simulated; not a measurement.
{"formula": "ScIr2Si", "space_group": "Cmcm", "property": "relaxed structure and formation energy", "method": {"name": "r²SCAN", "program": "dft", "known_error": "On alloys and other crystals with few anions or none in our tests, it missed measured formation enthalpies by 0.05 eV per atom and volumes by 1.5% on average. Its competing phases and elements may have used any of our builds. Put on one zero, their energies agreed within 0.13 meV per atom in nine of ten, but about one magnetic run in fifty ended in another state."}, "notes": ["DFT took every step of the relaxation. No distortion of lower symmetry was looked for, except any that an order of spins or orbitals brings, so the crystal may be unstable against one.", "The values with spin–orbit coupling rest on a further run, with no atom moved. All the others leave it out.", "The hull is built from a list of measured and predicted phases of these elements, in the same method. Most of those were relaxed by a learned potential and then loosely by DFT, which in a few left the potential's cell as it was.", "In our tests the cohesive energies of 22 transition metals missed by 0.4 eV per atom on average, and a compound carries its elements' errors in proportion.", "The states at the Fermi level are averaged over about 0.1 eV.", "The formation energy is relative to hcp Sc (ferromagnetic in r²SCAN, unlike the real metal; the moments lower that metal by about 40 meV per Sc atom), fcc Ir and diamond Si.", "Our list of phases has no other structure of this formula, so none was compared."], "caution": "Some of these results are doubtful; see the notes after them.", "values": {"formation_energy_eV_per_atom": -0.931, "energy_above_hull_meV_per_atom": 123, "cohesive_energy_eV_per_atom": 6.67, "band_gap_eV": 0.0, "states_at_fermi_level_per_eV_per_atom": 0.64, "unenhanced_sommerfeld_coefficient_mJ_per_K2_per_mol_of_atoms": 1.52, "density_g_per_cm3": 12.44, "volume_Å3_per_atom": 15.27, "magnetic_order": "none", "formation_energy_with_spin_orbit_eV_per_atom": -0.924, "band_gap_with_spin_orbit_eV": 0.0, "states_at_fermi_level_with_spin_orbit_per_eV_per_atom": 0.62, "dimensions_of_bonding": 3, "is_polar": false, "nearest_neighbours_Å": {"Ir–Si": 2.43, "Sc–Si": 2.71}, "neighbours": {"Sc": "3 Si (1 at 2.71 and 2 at 2.80 Å), 10 Ir (4 at 2.85, 4 at 2.99 and 2 at 3.25 Å) and 4 Sc (2 at 3.62 and 2 at 3.69 Å)", "Ir": "3 Si (1 at 2.43 and 2 at 2.46 Å), 4 Ir (1 at 2.73, 1 at 2.81 and 2 at 2.90 Å) and 5 Sc (2 at 2.85, 2 at 2.99 and 1 at 3.25 Å)", "Si": "6 Ir (2 at 2.43 and 4 at 2.46 Å) and 3 Sc (1 at 2.71 and 2 at 2.80 Å)"}, "shortest_distances_of_other_pairs_Å": {"Si–Si": 3.69}, "lowest_mixture_of_other_formulas": [{"formula": "Sc3Ir7Si4", "space_group": "C2/m", "share_of_atoms": 0.875, "formation_energy_eV_per_atom": -1.044, "structure_is_by_analogy": true}, {"formula": "ScIr", "space_group": "Pm-3m", "share_of_atoms": 0.125, "formation_energy_eV_per_atom": -1.122, "structure_is_from": "the Materials Project"}], "energy_above_that_mixture_meV_per_atom": 123, "lower_form_from_a_second_start": {"space_group": "Cmcm", "cell": {"a": 3.041, "b": 10.843, "c": 7.272}, "sites": [["Sc", "4c", 0, 0.0292, 0.25], ["Ir", "8f", 0, 0.3648, 0.042], ["Si", "4c", 0, 0.7548, 0.25]]}}, "structure": {"cell": {"a": 3.688, "b": 9.632, "c": 6.879}, "sites": [["Sc", "4c", 0, 0.0578, 0.25], ["Ir", "8f", 0, 0.3618, 0.0456], ["Si", "4c", 0, 0.7765, 0.25]], "relaxed_in": "r²SCAN", "before_relaxation": {"source": "a calculated one from the Alexandria database", "space_group": "Cmcm", "cell": {"a": 3.694, "b": 9.68, "c": 6.952}, "sites": [["Sc", "4c", 0, 0.0573, 0.25], ["Ir", "8f", 0, 0.3626, 0.046], ["Si", "4c", 0, 0.7753, 0.25]]}}, "notes_on_the_results": {"notes": ["Started from a learned potential's guess instead, DFT relaxes the crystal into another form, with space group Cmcm and 14.99 Å³ per atom, which is 22 meV per atom lower, and which the energy above the hull doesn't count.", "Neighbours in that form: Sc has 8 Ir (4 at 2.79 and 4 at 2.85 Å), 3 Si (2 at 2.88 and 1 at 2.98 Å) and 2 Sc at 3.04 Å. Ir has 3 Si (2 at 2.45 and 1 at 2.49 Å), 4 Sc (2 at 2.79 and 2 at 2.85 Å) and 6 Ir at 2.98 to 3.04 Å. Si has 6 Ir (4 at 2.45 and 2 at 2.49 Å) and 3 Sc (2 at 2.88 and 1 at 2.98 Å). The shortest Si–Si distance is 3.04 Å.", "The other values and the later notes are of the crystal, and not of that form.", "No lower state came from starting with parallel or opposed spins."]}, "run_times": {"relaxation_and_ground_state": ["The learned potential PET-MAD, first guess at the structure, which DFT may not use (8 atoms): 14 s on 4 vCPUs (AMD EPYC).", "r²SCAN single point, 14 runs (8 atoms): from 10 s (288 k-points, light settings) to 34 s (300 k-points, spin-polarised, light settings) on 4 vCPUs (Intel Xeon), summing to 5.0 min.", "r²SCAN single point, 2 runs (16 atoms, 150 k-points, spin-polarised, light settings): 15 to 17 s each on 16 vCPUs (Intel Xeon).", "r²SCAN relaxation, 3 runs (8 atoms): from 12 s (320 k-points, 4 steps) to 23 s (750 k-points, 5 steps) on 16 vCPUs (Intel Xeon), summing to 53 s.", "r²SCAN relaxation (8 atoms, 120 k-points, 5 steps): 13 s on 4 vCPUs (Intel Xeon).", "r²SCAN single point with band energies (8 atoms, 384 k-points, bands at 295 k-points): 13 s on 16 vCPUs (Intel Xeon).", "r²SCAN single point with density of states (8 atoms, 144 k-points, 1,152-point k-mesh for the density of states): 37 s on 4 vCPUs (Intel Xeon).", "r²SCAN+SOC single point with density of states (8 atoms, 144 k-points, 1,152-point k-mesh for the density of states): 55 s on 16 vCPUs (Intel Xeon).", "Together these used 65 vCPU-minutes."]}}